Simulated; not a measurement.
{"material": "amorphous Sb₈Se₉₂", "nominal_atomic_percent": {"Sb": 8.0, "Se": 92.0}, "how_its_cells_were_made": "A learned potential (a NEP) cooled 6 melts of about 100 atoms (starting temperature 1200 K) at 0.7 K/ps, under 0.3 GPa, and another, PET-MAD, annealed them. VASP, in r²SCAN+rVV10 without spin, then relaxed each glass's atoms and volume at 0 K. The melts were cooled under a load, which was chosen to bring six trial glasses near their measured densities. So fast a quench leaves more disorder than a real glass has, and the composition may really crystallise or unmix.", "cell": "Number 1 of 6. One cell's values scatter about the glass's.", "atoms_in_the_cell": {"Sb": 8, "Se": 92}, "structure": {"method": "A learned potential's quench, last relaxed in r²SCAN+rVV10 by our DFT code.", "cubic_cell_side_angstrom": 14.638, "positions_angstrom": {"Sb": [[4.83, 11.84, 1.21], [6.37, 7.78, 8.96], [10.77, 0.93, 1.27], [8.96, 8.01, 12.12], [1.92, 6.56, 7.81], [3.32, 10.13, 8.56], [10.06, 7.02, 8.15], [0.34, 10.9, 6.68]], "Se": [[4.07, 5.15, 8.34], [7.77, 5.82, 8.08], [5.47, 4.6, 2.44], [8.0, 7.57, 4.0], [8.98, 4.3, 0.75], [2.03, 1.12, 5.17], [12.58, 9.01, 3.69], [13.35, 1.79, 4.01], [8.14, 13.08, 10.0], [9.57, 13.35, 0.76], [1.17, 13.69, 2.66], [14.05, 3.88, 4.74], [5.31, 0.99, 0.09], [10.45, 5.45, 13.86], [5.27, 2.49, 6.17], [14.59, 5.07, 8.69], [2.11, 8.03, 2.27], [0.94, 4.86, 14.52], [14.03, 14.43, 7.34], [4.02, 6.83, 13.9], [11.36, 5.02, 7.06], [1.4, 1.7, 9.73], [13.25, 5.26, 2.96], [4.6, 5.99, 4.18], [14.18, 1.42, 13.07], [5.99, 0.44, 12.48], [13.58, 8.71, 7.36], [8.36, 9.21, 9.86], [1.26, 11.61, 9.03], [12.17, 2.43, 12.54], [11.45, 12.98, 11.69], [4.62, 2.5, 2.96], [5.37, 12.94, 8.24], [6.41, 13.99, 1.29], [2.3, 2.69, 2.26], [0.18, 8.37, 13.28], [12.81, 12.8, 3.99], [6.14, 5.81, 14.05], [5.76, 10.81, 3.49], [6.26, 14.18, 4.9], [4.55, 0.32, 9.11], [11.34, 1.1, 4.98], [1.72, 11.7, 13.87], [3.1, 12.5, 3.29], [7.1, 6.18, 11.92], [11.62, 6.92, 0.57], [13.95, 7.84, 5.2], [11.88, 9.19, 10.95], [8.91, 2.14, 14.54], [6.36, 9.35, 6.8], [9.84, 3.89, 10.56], [8.8, 14.61, 8.34], [5.03, 9.72, 12.21], [14.28, 8.91, 11.1], [2.4, 8.03, 9.88], [9.55, 1.56, 3.47], [10.68, 12.05, 4.53], [2.96, 2.86, 6.44], [9.97, 4.5, 5.25], [11.47, 11.93, 1.12], [6.49, 2.57, 11.77], [10.03, 8.67, 0.83], [10.78, 6.1, 10.58], [14.21, 0.23, 9.69], [7.04, 10.18, 0.65], [3.32, 13.07, 12.83], [4.32, 11.68, 11.17], [14.29, 12.25, 12.91], [13.53, 14.06, 14.21], [1.66, 14.04, 6.75], [13.74, 3.94, 1.08], [1.9, 0.7, 1.14], [8.43, 9.1, 5.77], [2.56, 9.69, 6.1], [0.66, 3.77, 10.51], [10.81, 11.68, 6.85], [11.04, 10.33, 14.11], [9.12, 13.59, 12.04], [14.54, 6.01, 12.8], [7.47, 12.3, 4.0], [10.96, 13.8, 7.87], [10.0, 6.37, 3.82], [7.27, 10.24, 12.96], [4.12, 3.14, 11.51], [13.88, 10.81, 2.98], [4.06, 5.29, 10.74], [11.64, 2.49, 10.16], [5.97, 2.03, 8.41], [2.37, 6.04, 3.67], [11.59, 11.35, 10.05], [4.58, 13.04, 6.0], [4.09, 8.31, 1.19]]}}, "density": {"method": "The volume that VASP's r²SCAN+rVV10 gave after the learned potential's quench.", "known_error": "It was about 4% under the measured density in 32 chalcogenide glasses and films.", "g_per_cm3": 4.36}, "thermal_conductivity": {"method": "Calculated by the harmonic theory of Allen and Feldman, in r²SCAN+rVV10 without spin, by our plane-wave PAW DFT code. That relaxed the cell's atoms again at its volume, to 0.003 eV/Å, and found its force constants by perturbation theory, at 300 eV and Γ. They were interpolated to 4×4×4 wavevectors, with the long-ranged forces of the Born charges. A mode's diffusivity sums its couplings to the others by the heat flux, and we gave that sum's delta function a Gaussian's standard deviation of 0.33 meV, which is four spacings of the lower half of the modes. The modes have Bose–Einstein statistics, and the structure is frozen at every temperature. Anharmonicity, the long free paths of sound waves, any electrons' heat and a film's interfaces are left out.", "known_error": "It usually reads low, and it failed its check on changes. For about 35 chalcogenide glasses and films at room temperature, it gave a median of about 0.75 of the measured value, and 0.6 to 1.15 for eight in ten. Most bulk selenides read about 0.7, as did Ge₂Sb₂Te₅, the best-measured film, while one laboratory's films and two Te-rich glasses mostly read high. It followed the changes among bulk Ge–Ga–Se glasses, but among like tellurides it did worse than assuming none. Other temperatures are unchecked, and many such glasses soften or crystallise below 600 K.", "at_300_k_w_per_m_k": 0.127, "along_x_y_and_z_at_300_k_w_per_m_k": [0.112, 0.138, 0.133], "by_temperature_w_per_m_k": {"100 K": 0.119, "150 K": 0.124, "200 K": 0.126, "250 K": 0.127, "300 K": 0.127, "400 K": 0.128, "500 K": 0.128, "600 K": 0.128}}, "run_times": ["r²SCAN+rVV10 relaxation, perturbation theory with a field and Allen–Feldman sums in our DFT code (100 atoms): 1,130 s on 16 vCPUs (AMD EPYC)."]}